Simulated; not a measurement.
{"formula": "YAg2AsSe4", "space_group": "P2/m", "property": "electric field gradients and quadrupole couplings", "method": {"name": "r²SCAN", "program": "dft", "known_error": "In our tests on 74 crystals, 83 quadrupole couplings of various elements lay typically 10% from the measured ones, and within 25% four times in five, though small ones can be far off."}, "notes": ["The gradients are for atoms at rest. Vzz is the tensor's principal value of largest size. A coupling is the size of eQVzz/h, for the isotope's tabulated quadrupole moment Q (Stone, IAEA, INDC(NDS)-0833, 2021). A site's number counts its element's sites in the structure's order.", "The remaining notes are on the crystal's structure and ground state.", "r²SCAN puts Cu's and Ag's filled d levels too high, so such a compound's gap is typically 0.6 to 1.1 eV too narrow, and can close."], "values": {"sites": {"Ag1": {"Vzz_1e21_V_per_m2": 0.91, "asymmetry": 0.29}, "Ag2": {"Vzz_1e21_V_per_m2": -0.39, "asymmetry": 0.6}, "Y": {"Vzz_1e21_V_per_m2": 2.51, "asymmetry": 0.08}, "As": {"Vzz_1e21_V_per_m2": -2.39, "asymmetry": 0.19, "Vzz_axis": "at 47° to its shortest bond (to Se)", "isotope": "75As", "quadrupole_coupling_size_MHz": 18.0, "highest_NQR_line_MHz": 9.05}, "Se1": {"Vzz_1e21_V_per_m2": 21.4, "asymmetry": 0.01}, "Se2": {"Vzz_1e21_V_per_m2": -22.5, "asymmetry": 0.18}}}, "structure": {"cell": {"a": 6.911, "b": 4.034, "c": 6.998, "beta": 110.17}, "sites": [["Ag", "1a", 0, 0, 0], ["Ag", "1f", 0, 0.5, 0.5], ["Y", "1e", 0.5, 0.5, 0], ["As", "1g", 0.5, 0, 0.5], ["Se", "2m", 0.259, 0, 0.7404], ["Se", "2n", 0.2592, 0.5, 0.2618]], "relaxed_in": "r²SCAN", "starting_structure": "a calculated one from the Alexandria database"}, "ground_state": {"method": "r²SCAN", "program": "dft", "energy_above_hull_meV_per_atom": 80, "magnetic_order": "none"}, "notes_on_the_results": {"notes": ["By Löwdin's projections, As's p orbital along the axis of Vzz holds 0.90 electrons, and the two across it 0.88 each on average. These counts move charge from anions to cations, so they compare only between sites with like neighbours, and to about 0.03 electron. In our tests an imbalance of under 0.2 electron followed the gradient poorly."]}, "run_times": {"this_property": ["r²SCAN single point with electric field gradients (8 atoms, 490 k-points): 11 s on 16 vCPUs (AMD EPYC).", "r²SCAN single point (8 atoms, 490 k-points): 16 s on 16 vCPUs (AMD EPYC).", "Together these used 7.2 vCPU-minutes."]}}